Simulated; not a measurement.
{"material": "amorphous B₀.₆Ge₀.₄O₁.₇ on GaN", "family": "amorphous insulators on GaN and silicon carbide", "design": {"channel": "GaN", "host": "B", "guest": "Ge", "share": 0.4, "nitrogen": 0}, "what": "one cell of amorphous B₀.₆Ge₀.₄O₁.₇", "formula": "B28Ge19O80", "method": "Quenched from the melt with the learned potential PET-MAD, which also gave the vibrations, and relaxed with its cell in r²SCAN (our DFT code). The gap with vibrations is from one snapshot, so its difference from the gap at rest is noisy. A gap is at Γ. It passes over one filled level for every 20 anions, and up to as many empty ones that are spread over fewer than ten atoms. The optical permittivity is from r²SCAN in VASP.", "check_against_measurements": {"summary": "Barriers for holes were compared with 18 photoemission values from three groups, mostly of simple oxides on GaN. A change of insulator within one group's values was 0.63 eV off, against 1.03 eV for predicting no change, but among the metal oxides alone it was hardly better than predicting no change. Barriers for electrons failed the same check (1.6 eV off, no better than no change), and oxynitrides, the interface's own dipole and the other properties are unchecked.", "properties": {"barrier for holes": {"bar": "missed, with an error in a change of 0.63 eV, where 0.5 was allowed and predicting no change gives 1.03", "least_change_taken_as_resolved": "0.65 eV"}}, "failed": {"barrier for electrons": "an error in a change of 1.63 eV, against a bar of 0.50 and 1.60 for predicting no change"}}, "known_limit": "Against 12 measured cases on GaN and SiC, ten of this method's conduction edges were within about 0.8 eV, as often high as low. MgO's was about 3 eV too low, and that of an oxide of Al and Ti 1.5 eV too high. So a change in the barrier for electrons between insulators was no better than predicting none.", "caveats": ["By our own rule, a cell is partly crystallised if its cations' strongest Bragg peak is over half a perfect crystal's. Glassy ones have 0.15 to 0.4 of it, and some lie between.", "The hybrid's gaps of these glasses can miss those of real films by about 2 eV either way. Silica's is 9.9 eV against a measured 8.9 (Afanas'ev and Stesmans, 2000), and MgO's barriers on GaN are 2.3 eV for holes and 0.1 for electrons, against a measured 1.2 and 2.8 (Supardan and colleagues, 2019)."], "quench_ps": 13.8, "partly_crystallised": false, "density_g_cm3": 2.565, "optical_permittivity_zz": 2.239, "gap_ev": {"r2scan": 4.775, "hse06": 6.021, "dielectric_dependent_pbe0": 8.932, "dielectric_dependent_pbe0_with_vibrations": 8.299}, "cations": {"B": {"anions_around": 3.0, "median_bond_angstrom": 1.369}, "Ge": {"anions_around": 4.0, "median_bond_angstrom": 1.748}}, "largest_force_left_ev_angstrom": 0.027, "structure_from_learned_potential": {"lattice_angstrom": [[12.474, 0.0, 0.0], [0.0, 12.474, 0.0], [0.0, 0.0, 12.474]], "sites_fractional": [["B", 0.0827, 0.8652, 0.89], ["O", 0.3804, 0.9787, 0.5345], ["Ge", 0.5944, 0.8532, 0.5841], ["O", 0.0924, 0.1013, 0.4264], ["O", 0.2656, 0.3258, 0.6668], ["O", 0.3214, 0.0339, 0.9057], ["B", 0.8298, 0.3139, 0.701], ["O", 0.2522, 0.2152, 0.3234], ["O", 0.2953, 0.4725, 0.2561], ["O", 0.0091, 0.0493, 0.6219], ["Ge", 0.9838, 0.9157, 0.5979], ["Ge", 0.5401, 0.0424, 0.236], ["O", 0.3081, 0.1485, 0.494], ["O", 0.784, 0.313, 0.9574], ["B", 0.8796, 0.5889, 0.9754], ["Ge", 0.7293, 0.5847, 0.4062], ["B", 0.4134, 0.0733, 0.8605], ["O", 0.6577, 0.7589, 0.8921], ["O", 0.753, 0.3358, 0.7736], ["O", 0.9283, 0.8714, 0.475], ["Ge", 0.4669, 0.3539, 0.0867], ["Ge", 0.1202, 0.6531, 0.3101], ["O", 0.4741, 0.1414, 0.9217], ["B", 0.784, 0.4484, 0.5672], ["O", 0.9713, 0.6451, 0.9918], ["O", 0.5659, 0.8044, 0.4562], ["O", 0.3689, 0.2626, 0.124], ["O", 0.2926, 0.8448, 0.9269], ["O", 0.3716, 0.5008, 0.4309], ["O", 0.0898, 0.7407, 0.0974], ["O", 0.8171, 0.4967, 0.4741], ["B", 0.432, 0.421, 0.4703], ["O", 0.882, 0.4815, 0.9536], ["O", 0.6807, 0.4567, 0.6043], ["O", 0.1599, 0.781, 0.2628], ["Ge", 0.3051, 0.4901, 0.9401], ["O", 0.5009, 0.4402, 0.5542], ["O", 0.7164, 0.1242, 0.2978], ["O", 0.5782, 0.1554, 0.5055], ["O", 0.6957, 0.7723, 0.6312], ["O", 0.6475, 0.2104, 0.8667], ["B", 0.5958, 0.4934, 0.5453], ["Ge", 0.8232, 0.7609, 0.6861], ["O", 0.6406, 0.3317, 0.378], ["O", 0.0034, 0.8366, 0.9611], ["Ge", 0.661, 0.404, 0.2583], ["B", 0.2659, 0.4052, 0.7415], ["B", 0.1545, 0.036, 0.3636], ["O", 0.4449, 0.0512, 0.7571], ["B", 0.5791, 0.789, 0.9617], ["B", 0.2547, 0.947, 0.9049], ["Ge", 0.5376, 0.238, 0.4012], ["O", 0.2475, 0.993, 0.4012], ["O", 0.1985, 0.3, 0.4885], ["O", 0.781, 0.6405, 0.9809], ["O", 0.9281, 0.2245, 0.4864], ["O", 0.2721, 0.9184, 0.7198], ["O", 0.2588, 0.6916, 0.6912], ["B", 0.2982, 0.525, 0.3539], ["O", 0.2492, 0.5072, 0.7043], ["O", 0.2318, 0.6077, 0.3804], ["B", 0.7497, 0.7, 0.895], ["B", 0.7281, 0.2859, 0.8673], ["O", 0.157, 0.329, 0.1516], ["O", 0.2204, 0.1004, 0.1298], ["O", 0.9757, 0.2448, 0.2643], ["B", 0.1741, 0.0098, 0.1712], ["B", 0.643, 0.0683, 0.5194], ["O", 0.6404, 0.0696, 0.1386], ["B", 0.7807, 0.0772, 0.3746], ["B", 0.1863, 0.2927, 0.5989], ["O", 0.2848, 0.3841, 0.8479], ["O", 0.768, 0.3468, 0.1932], ["O", 0.8544, 0.3848, 0.6209], ["O", 0.4486, 0.9662, 0.1622], ["Ge", 0.2488, 0.2279, 0.1847], ["O", 0.7428, 0.0568, 0.4737], ["Ge", 0.4847, 0.8293, 0.1507], ["O", 0.8848, 0.2188, 0.7084], ["B", 0.5593, 0.2092, 0.9317], ["B", 0.2556, 0.2251, 0.4324], ["O", 0.9371, 0.337, 0.0624], ["Ge", 0.8775, 0.2649, 0.1655], ["Ge", 0.1847, 0.466, 0.1658], ["O", 0.0983, 0.7926, 0.8091], ["O", 0.8155, 0.6937, 0.8068], ["B", 0.8662, 0.3795, 0.9883], ["O", 0.0159, 0.6648, 0.4004], ["B", 0.5504, 0.8489, 0.3587], ["B", 0.0178, 0.7413, 0.015], ["O", 0.5786, 0.9545, 0.341], ["B", 0.2713, 0.6026, 0.7536], ["O", 0.6065, 0.5771, 0.4748], ["B", 0.3831, 0.8072, 0.9728], ["O", 0.1768, 0.9121, 0.1219], ["O", 0.5372, 0.4072, 0.1946], ["O", 0.4261, 0.3189, 0.4281], ["O", 0.51, 0.7828, 0.2797], ["B", 0.1423, 0.814, 0.1596], ["O", 0.1045, 0.8416, 0.5937], ["O", 0.8839, 0.0539, 0.348], ["Ge", 0.9746, 0.1574, 0.3733], ["O", 0.3788, 0.7725, 0.0787], ["O", 0.4788, 0.8082, 0.9185], ["O", 0.2065, 0.5147, 0.036], ["O", 0.8926, 0.8821, 0.7006], ["Ge", 0.9129, 0.7315, 0.4636], ["O", 0.6118, 0.9924, 0.591], ["O", 0.1156, 0.0162, 0.2644], ["O", 0.085, 0.5474, 0.2218], ["B", 0.3112, 0.0409, 0.478], ["O", 0.4894, 0.1586, 0.2944], ["O", 0.1444, 0.9562, 0.8987], ["B", 0.7287, 0.112, 0.1862], ["O", 0.7931, 0.7081, 0.3923], ["O", 0.5605, 0.2853, 0.011], ["O", 0.0957, 0.2546, 0.646], ["O", 0.7002, 0.5366, 0.2782], ["Ge", 0.1868, 0.8092, 0.7023], ["O", 0.3086, 0.6061, 0.8582], ["O", 0.8974, 0.682, 0.5956], ["Ge", 0.9796, 0.1854, 0.6113], ["Ge", 0.3992, 0.9506, 0.6709], ["O", 0.4835, 0.8386, 0.6682], ["O", 0.5981, 0.8044, 0.0689], ["O", 0.4228, 0.464, 0.0108], ["O", 0.8175, 0.1413, 0.1316]]}, "structure_after_r2scan": {"lattice_angstrom": [[12.821, -0.242, 0.014], [-0.242, 11.886, -0.038], [0.014, -0.038, 12.591]], "sites_fractional": [["B", 0.0807, 0.8717, 0.9122], ["O", 0.3505, 0.9538, 0.5421], ["Ge", 0.5739, 0.8434, 0.5816], ["O", 0.0899, 0.1335, 0.4189], ["O", 0.2853, 0.303, 0.6819], ["O", 0.3191, 0.047, 0.9036], ["B", 0.8449, 0.3371, 0.6997], ["O", 0.277, 0.2146, 0.3271], ["O", 0.3008, 0.4791, 0.2567], ["O", 0.0174, 0.0676, 0.6236], ["Ge", 0.9791, 0.9286, 0.6037], ["Ge", 0.5526, 0.025, 0.2308], ["O", 0.3324, 0.1414, 0.4908], ["O", 0.7945, 0.2951, 0.9384], ["B", 0.8582, 0.5966, 0.9771], ["Ge", 0.7608, 0.5788, 0.3769], ["B", 0.4069, 0.0854, 0.8524], ["O", 0.6372, 0.7577, 0.8857], ["O", 0.7579, 0.3413, 0.7602], ["O", 0.9444, 0.8804, 0.4751], ["Ge", 0.4719, 0.3717, 0.0776], ["Ge", 0.122, 0.638, 0.332], ["O", 0.4671, 0.1636, 0.9068], ["B", 0.8014, 0.4653, 0.5562], ["O", 0.9448, 0.656, 0.0083], ["O", 0.5354, 0.7861, 0.4592], ["O", 0.3784, 0.2727, 0.1204], ["O", 0.2865, 0.8517, 0.9445], ["O", 0.3864, 0.5082, 0.4245], ["O", 0.0438, 0.745, 0.1399], ["O", 0.8382, 0.4949, 0.4571], ["B", 0.4511, 0.4285, 0.4546], ["O", 0.8613, 0.4852, 0.9496], ["O", 0.699, 0.4766, 0.5848], ["O", 0.1642, 0.7676, 0.2769], ["Ge", 0.2987, 0.4914, 0.9488], ["O", 0.5247, 0.4501, 0.5317], ["O", 0.7229, 0.1007, 0.295], ["O", 0.585, 0.1575, 0.4921], ["O", 0.6792, 0.7676, 0.621], ["O", 0.6407, 0.2205, 0.8518], ["B", 0.6199, 0.5014, 0.5168], ["Ge", 0.803, 0.7695, 0.6771], ["O", 0.6518, 0.3348, 0.3583], ["O", 0.0068, 0.8506, 0.9885], ["Ge", 0.6702, 0.4, 0.2341], ["B", 0.2775, 0.3875, 0.7551], ["B", 0.1448, 0.0531, 0.3674], ["O", 0.4348, 0.0531, 0.7514], ["B", 0.5628, 0.7786, 0.9604], ["B", 0.2531, 0.9558, 0.9148], ["Ge", 0.5495, 0.237, 0.3853], ["O", 0.2206, 0.9961, 0.4178], ["O", 0.24, 0.3069, 0.4941], ["O", 0.763, 0.6471, 0.973], ["O", 0.9321, 0.2475, 0.4925], ["O", 0.266, 0.9064, 0.7381], ["O", 0.219, 0.6758, 0.6979], ["B", 0.3042, 0.5244, 0.3584], ["O", 0.2532, 0.4895, 0.7135], ["O", 0.23, 0.5911, 0.3996], ["B", 0.7306, 0.7057, 0.8876], ["B", 0.731, 0.2862, 0.8514], ["O", 0.1657, 0.3128, 0.166], ["O", 0.244, 0.088, 0.1395], ["O", 0.9525, 0.271, 0.2689], ["B", 0.1793, 0.0055, 0.1809], ["B", 0.6397, 0.0637, 0.5115], ["O", 0.6553, 0.0412, 0.1362], ["B", 0.7841, 0.0699, 0.3789], ["B", 0.2133, 0.2964, 0.6001], ["O", 0.2923, 0.3731, 0.8622], ["O", 0.7427, 0.3076, 0.1615], ["O", 0.8683, 0.416, 0.6238], ["O", 0.4569, 0.9499, 0.1582], ["Ge", 0.2692, 0.2243, 0.1902], ["O", 0.7395, 0.0484, 0.4745], ["Ge", 0.4768, 0.8036, 0.1508], ["O", 0.9098, 0.249, 0.7127], ["B", 0.5549, 0.2301, 0.9147], ["B", 0.2895, 0.2283, 0.4343], ["O", 0.928, 0.3424, 0.0598], ["Ge", 0.8705, 0.2585, 0.1578], ["Ge", 0.1875, 0.4589, 0.176], ["O", 0.0858, 0.7924, 0.8334], ["O", 0.7965, 0.7075, 0.8011], ["B", 0.8611, 0.3762, 0.9804], ["O", 0.0265, 0.655, 0.4271], ["B", 0.5342, 0.8279, 0.3594], ["B", 0.9958, 0.7514, 0.043], ["O", 0.5735, 0.9361, 0.341], ["B", 0.2528, 0.5928, 0.7612], ["O", 0.6351, 0.5721, 0.4317], ["B", 0.373, 0.8042, 0.9806], ["O", 0.1713, 0.9008, 0.138], ["O", 0.5483, 0.4262, 0.182], ["O", 0.4428, 0.3208, 0.4118], ["O", 0.4957, 0.757, 0.2799], ["B", 0.1253, 0.8067, 0.1839], ["O", 0.0868, 0.8437, 0.6187], ["O", 0.8881, 0.0611, 0.3625], ["Ge", 0.9695, 0.1809, 0.376], ["O", 0.3678, 0.7529, 0.0799], ["O", 0.4657, 0.8087, 0.9244], ["O", 0.2018, 0.5056, 0.0449], ["O", 0.8716, 0.8999, 0.688], ["Ge", 0.9225, 0.7341, 0.466], ["O", 0.5968, 0.9887, 0.5815], ["O", 0.1158, 0.0289, 0.266], ["O", 0.088, 0.5315, 0.238], ["B", 0.3002, 0.0315, 0.4845], ["O", 0.5075, 0.1534, 0.2767], ["O", 0.1462, 0.966, 0.9131], ["B", 0.7414, 0.0868, 0.1852], ["O", 0.8207, 0.7127, 0.3729], ["O", 0.5604, 0.3148, 0.9898], ["O", 0.1121, 0.2826, 0.632], ["O", 0.7467, 0.5241, 0.2488], ["Ge", 0.1663, 0.8047, 0.7222], ["O", 0.2856, 0.6088, 0.8652], ["O", 0.8782, 0.6866, 0.592], ["Ge", 0.9941, 0.211, 0.6108], ["Ge", 0.3846, 0.9399, 0.6756], ["O", 0.4707, 0.8292, 0.6717], ["O", 0.5835, 0.7744, 0.0674], ["O", 0.4176, 0.4878, 0.0161], ["O", 0.8331, 0.1159, 0.1361]]}, "run_times": ["r²SCAN and HSE06 on the channel's crystal in our DFT code (4 atoms): 11 s on 16 vCPUs (Intel Xeon).", "melt, quench and vibrations of the glass with PET-MAD, 6 runs (127 atoms): 1,217 to 2,558 s each on 4 vCPUs (AMD EPYC, Intel Xeon).", "r²SCAN relaxation of the glass in our DFT code, 6 runs (127 atoms): 387 to 857 s each on 16 vCPUs (Intel Xeon).", "levels of the glass in our DFT code, once with HSE06 and twice with dielectric-dependent PBE0, 6 runs (127 atoms): 443 to 646 s each on 16 vCPUs (Intel Xeon).", "melt and quench of the insulator on the channel with PET-MAD, 10 runs (304 atoms): 1,016 to 1,918 s each on 16 vCPUs (AMD EPYC).", "r²SCAN relaxation of the stack in our DFT code, 10 runs (394 atoms): 383 to 2,064 s each on 16 vCPUs (Intel Xeon)."]}